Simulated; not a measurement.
{"formula": "ZrFe6P4", "space_group": "P-6m2", "property": "magnetic ground state among collinear orders", "method": {"name": "r²SCAN", "program": "dft", "known_error": "On metals of V to Ni other than oxides and halides in our tests, it told rightly whether a magnet has a net moment or is an antiferromagnet in 82 of 96, made strong magnets' net moments 14% too large on average, and gave moments to 13 of 22 that have no magnetic order. Its competing phases and elements may have used any of our builds. Put on one zero, their energies agreed within 0.13 meV per atom in nine of ten, but about one magnetic run in fifty ended in another state."}, "notes": ["The moments are spins alone, and a site's is that within a sphere whose radius is about 0.4 of its atom's shortest bond.", "A label such as Fe1 counts that element's sites, in the structure's order.", "r²SCAN puts the magnetic metals Cr, Fe and Co too low in energy beside many of their compounds, so one that has been made can seem unstable, most of all where that element is among its competing phases.", "Plain r²SCAN's moments in the antiferromagnetic metals that we tested were about right where the measured ones are large, but 1 to 2 μB too high where those are about 2 μB or less. Plain r²SCAN also gives moments, small or large, to many metals that have no magnetic order."], "caution": "Some of these results are doubtful; see the notes after them.", "structure": {"cell": {"a": 6.533, "c": 3.547}, "sites": [["Zr", "1a", 0, 0, 0], ["Fe", "3j", 0.5407, 0.4593, 0], ["Fe", "3k", 0.2025, 0.7975, 0.5], ["P", "1c", "1/3", "2/3", 0], ["P", "3k", 0.8171, 0.1829, 0.5]], "relaxed_in": "r²SCAN", "starting_structure": "a guess, made by putting other elements into another crystal's structure, and relaxing or resizing it with learned potentials"}, "values": {"magnetic_order": "antiferromagnetic", "kind_of_order_is_decided_in_this_method": true, "net_moment_μB_per_formula_unit": 0.0, "site_moments_μB": {"Zr": [0.12, -0.12], "Fe1": [2.1, -2.1], "Fe2": [1.2, -1.2], "P1": [0.03, -0.03]}, "list_of_orders": [{"order": "the ground state's order (spins opposed in none of the Fe1–Fe1 pairs at 2.51 Å, none of the Fe2–Fe2 pairs at 2.57 Å, half of the Fe1–Fe2 pairs at 2.70 Å and none of the Fe2–Fe2 pairs at 3.95 Å)", "energy_meV_per_magnetic_atom": -11.0}, {"order": "spins opposed in none of the Fe1–Fe1 pairs at 2.51 Å, none of the Fe2–Fe2 pairs at 2.57 Å, half of the Fe1–Fe2 pairs at 2.70 Å and 2/3 of the Fe2–Fe2 pairs at 3.95 Å", "energy_meV_per_magnetic_atom": -7.2}, {"order": "spins opposed in none of the Fe1–Fe1 pairs at 2.51 Å, none of the Fe2–Fe2 pairs at 2.57 Å, all of the Fe1–Fe2 pairs at 2.70 Å and none of the Fe2–Fe2 pairs at 3.95 Å", "energy_meV_per_magnetic_atom": 0}]}, "ground_state": {"method": "r²SCAN", "program": "dft", "energy_above_hull_meV_per_atom": 45}, "notes_on_the_results": {"notes": ["By their coarse meshes of k-points, the list's energies can be several meV off.", "Spins are parallel out to 2.56 Å, and opposed in half of the Fe1–Fe2 pairs at 2.71 Å and in all of the Fe1–Fe1 pairs at 3.55 Å. The spins form (001) layers 1.8 Å apart, two up and two down.", "This is the lowest state found from 21 collinear starts. The list's distances and energies, per Fe, are from rougher runs with fewer k-points, on the structure relaxed from parallel spins. With the two compared states relaxed and with the full k-points, this state lies 88 meV per Fe below parallel spins. The list leaves out further states, from +16.9 up.", "In its magnetic order, a distortion shifts atoms by up to 0.03 Å, which is averaged out in the structure that is given."]}}